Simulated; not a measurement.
{"property": "core-level binding energies and their shifts (XPS)", "surface": "bare Rh(111)", "species": "What this step leaves on the surface.", "step": "Dissociative adsorption, on bare Rh(111): N₂H₄ dissociates at a bond to H", "equation": "N₂H₄ → NHNH₂* + H*", "notation": "A star marks what is bound to the surface.", "molecules": ["N₂H₄, hydrazine"], "structure_from": "r²SCAN+rVV10 in our DFT code relaxed it, after a search with a learned potential. In that functional the step's energy is -2.19 eV, where a negative one is downhill. That doesn't show that the step occurs, and the product may have lower forms.", "series": ["Core levels after a step on several surfaces: N₂H₄ dissociates at a bond to H, changing the surface", "Core levels after a step on bare Rh(111): HY dissociates at a bond to H, changing the molecule HY"], "slab": "The slab was cut from the bulk crystal, with 4 atomic layers. The lowest 2 are held at the bulk's places. Here its cell has 64 Rh, 2 N and 4 H in all, on 0.99 nm², which makes 1.01 of the added species per nm².", "definition": "A binding energy is the energy that takes one electron out of that atom's core shell, with the other electrons relaxed and the nuclei held, as in the main line of an X-ray photoelectron spectrum (XPS). It counts from the Fermi level. For a shift from a gas, the clean face's work function is added. A shift is this line less the other, so that a positive one is a higher binding energy. Its initial-state part is the change in the depth of the shell's Kohn–Sham level without a hole, and its final-state part is the rest, which is negative where the hole is better screened. Satellites, multiplets and vibrations are left out.", "method": "Plane-wave PAW DFT in VASP 6.6.1, in r²SCAN, RPBE and PBEsol, all on that one structure, with a cutoff of 450 eV, real-space projectors, Gaussian smearing of 0.15 eV, a Γ-centred 3×3 mesh, and the Coulomb kernel cut off across the vacuum. The PAW files are Rh, N_GW and H. Each energy is the difference of two self-consistent total energies, with and without the hole (ΔSCF). The hole is spherical and has no spin, and the rest of the core is frozen. The runs have no spin. The electron goes to the Fermi level. Our own classical correction, for a charge and its mirror image with the calculated dipole, takes out the repulsion of the hole's periodic images. Charges are Bader's, from critic2, and count the hole's own. They're only a rough guide to a shift, since a hole makes its atom's basin swell, and the border between two atoms of one element moves easily. So a species' gain of Bader electrons overstates what the hole draws from the slab, most of all where its atom is bonded to the surface. A bond here is a distance within about 0.4 Å of the sum of two covalent radii.", "scale": "The calculation gives only differences, so each functional is made to match one measured line of each element, which no shift depends on: N 1s at 405.52 eV in NH3 gas (as given by Jana and Herbert, 2023); Rh 3d5/2 at 307.2 eV from the Fermi level in rhodium (as given by the X-Ray Data Booklet).", "known_errors": "Our lab check was on faces of metals, clean and with atoms or small molecules. r²SCAN missed 19 measured shifts of the substrate's own top atoms by 0.07 eV on average, or 20% of their mean size (RPBE by 0.06 eV and PBEsol by 0.06 eV), and by 0.1 at most, and had the right sign in 15 of the 15 of 0.2 eV or more. It missed 34 binding energies by 0.20 eV on average, or 0.05% (RPBE by 0.26 eV and PBEsol by 0.27 eV), and by 0.7 at most. In a change of those from one species or surface to another it missed by 0.29 eV, or 23% of the changes' mean size. That met our own marks. On the molecules by which we chose the PAW files, r²SCAN's shifts differed on average from those of all-electron PySCF, whose whole core relaxes, by 0.04 eV for N (1%; 8 molecules; 0.02 eV in the final-state part alone). No all-electron calculation has tested the frozen core of Rh. In tests on Al, Cu or Ru, a line moved by 0.02 eV on average and 0.07 at most with the holes twice as far apart, at the same coverage (6 holes, in PBEsol); by 0.01 eV on average and 0.02 at most with a finer k-mesh (6 holes, in PBEsol); by 0.04 eV on average and 0.14 at most with a cutoff of 600 eV and exact projectors (6 holes, in r²SCAN). At the top of a tall species the holes' distance moved one by 0.11 eV. No thicker slab of a metal was tested. No shift of a surface species from a free molecule was checked against measurements, and such a one also has the error of the face's vacuum level. The lines are for this coverage, and include the field of the species in the other cells. In three PBEsol tests outside metals, a quarter of the coverage moved a line by 0.14 to 0.37 eV, or 14 to 27% of the species' change to the vacuum level. A line also depends on its structure: bonds 0.02 Å shorter moved one molecule's Hf 4f by 0.22 eV.", "substrate": {"about": "Its own lines are of a hole in a supercell of 64 atoms of the bulk crystal, at the slab's calculated lattice. The scales' crystals have lattices of their own, so even a pure metal's line can differ a little from the one that sets its scale.", "binding_energy_eV": {"Rh 3d5/2": {"r²SCAN": 307.22, "RPBE": 307.22, "PBEsol": 307.22}}, "clean_face's_work_function_eV": {"r²SCAN": 5.14, "RPBE": 4.97, "PBEsol": 5.29}, "work_function_with_the_species_in_r²SCAN_eV": 4.07}, "lines": [{"line": "N 1s", "atom": "N1", "which_is": "N in H3N2, bonded to H and N, and to 2 Rh of the surface", "atoms_like_it_with_itself": 1, "bond_lengths_ang": {"H": [1.02], "N": [1.44], "surface Rh": [2.07, 2.07]}, "height_over_the_clean_face's_outermost_heavy_atom_ang": 1.7, "binding_energy_eV": {"r²SCAN": 399.27, "RPBE": 399.31, "PBEsol": 399.45}, "shifts": [{"from": "free N2H4's N bonded to 2 H and N", "eV": {"r²SCAN": -1.55, "RPBE": -1.65, "PBEsol": -1.27}, "initial-state_part_in_r²SCAN_eV": 2.91, "final-state_part_in_r²SCAN_eV": -4.46}], "in_r²SCAN": {"bader_charge_without_and_with_the_hole_e": [-0.7, -0.81], "species'_gain_of_bader_electrons_with_the_hole": 0.72, "correction_for_the_hole's_images_already_included_eV": -0.01}}, {"line": "N 1s", "atom": "N2", "which_is": "N in H3N2, bonded to 2 H and N, and to Rh of the surface", "atoms_like_it_with_itself": 1, "bond_lengths_ang": {"H": [1.02, 1.02], "N": [1.44], "surface Rh": [2.12]}, "height_over_the_clean_face's_outermost_heavy_atom_ang": 2.0, "binding_energy_eV": {"r²SCAN": 400.52, "RPBE": 400.52, "PBEsol": 400.55}, "shifts": [{"from": "free N2H4's N bonded to 2 H and N", "eV": {"r²SCAN": -0.3, "RPBE": -0.44, "PBEsol": -0.16}, "initial-state_part_in_r²SCAN_eV": 3.45, "final-state_part_in_r²SCAN_eV": -3.75}], "in_r²SCAN": {"bader_charge_without_and_with_the_hole_e": [-0.78, -0.97], "species'_gain_of_bader_electrons_with_the_hole": 0.64, "correction_for_the_hole's_images_already_included_eV": -0.01}}, {"line": "Rh 3d5/2", "atom": "Rh3", "which_is": "surface Rh bonded to 9 Rh, and to N of the species", "atoms_like_it_with_itself": 3, "bond_lengths_ang": {"Rh": "2.64 to 2.74", "species N": [2.07]}, "height_over_the_clean_face's_outermost_heavy_atom_ang": 0.1, "binding_energy_eV": {"r²SCAN": 307.15, "RPBE": 307.12, "PBEsol": 307.12}, "shifts": [{"from": "the substrate's own line", "eV": {"r²SCAN": -0.07, "RPBE": -0.1, "PBEsol": -0.1}, "initial-state_part_in_r²SCAN_eV": -0.21, "final-state_part_in_r²SCAN_eV": 0.14}], "in_r²SCAN": {"bader_charge_without_and_with_the_hole_e": [0.11, -0.01], "correction_for_the_hole's_images_already_included_eV": 0.0}}, {"line": "Rh 3d5/2", "atom": "Rh4", "which_is": "surface Rh bonded to H and 9 Rh", "atoms_like_it_with_itself": 3, "bond_lengths_ang": {"H": [1.84], "Rh": "2.65 to 2.73"}, "height_over_the_clean_face's_outermost_heavy_atom_ang": 0.0, "binding_energy_eV": {"r²SCAN": 306.83, "RPBE": 306.82, "PBEsol": 306.81}, "shifts": [{"from": "the substrate's own line", "eV": {"r²SCAN": -0.39, "RPBE": -0.4, "PBEsol": -0.4}, "initial-state_part_in_r²SCAN_eV": -0.44, "final-state_part_in_r²SCAN_eV": 0.05}], "in_r²SCAN": {"bader_charge_without_and_with_the_hole_e": [-0.01, -0.13], "correction_for_the_hole's_images_already_included_eV": 0.0}}], "agreement_of_the_functionals": {"shifts_whose_sign_they_agree_on": 3, "shifts_whose_sign_they_disagree_on": 0, "other_shifts_within_0.1_eV_of_zero_in_one_or_more": 1, "their_mean_span": "0.18 eV, or 30% of the shifts' mean size"}, "clean_face's_top_atoms'_binding_energies_in_r²SCAN_eV": ["Rh bonded to 9 Rh, 0.0 Å deep: 306.79", "Rh bonded to 12 Rh, 2.2 Å deep: 307.41"], "structure": {"about": "In Å, with z along the outward normal. The atoms with lines are numbered, and the rest of the species and the slab's nearest atoms follow.", "cell_ang": [[10.714, 0.0, 0.0], [-5.357, 9.279, 0.0], [0.0, 0.0, 20.0]], "atoms": ["N1 0.00 0.00 0.00", "N2 1.20 0.69 0.39", "Rh3 0.43 -1.28 -1.57", "Rh4 1.82 -3.58 -1.61", "H -0.53 -0.32 0.81", "H 0.99 1.54 0.91", "H 1.83 0.09 0.91", "H 0.47 -4.38 -0.66", "Rh -0.90 1.01 -1.56", "Rh 1.85 1.06 -1.59", "Rh 4.48 -3.61 -1.65", "Rh 3.16 -1.30 -1.66", "Rh 0.46 -2.81 -3.76", "Rh 3.14 -2.83 -3.80", "Rh 1.80 -5.15 -3.79", "Rh -0.91 -3.60 -1.62", "Rh -0.87 -0.51 -3.81", "Rh -2.27 -1.32 -1.66", "Rh 3.16 -5.94 -1.64", "Rh 1.80 -0.51 -3.80", "Rh 0.47 -5.95 -1.62", "Rh 5.82 -5.90 -1.66"]}, "run_times": ["the ground state of a slab in VASP, in PBEsol and then RPBE and then r²SCAN (70 atoms): 2,423 s on 16 vCPUs (AMD EPYC).", "a core hole of a slab in VASP, in PBEsol and then RPBE and then r²SCAN, 4 runs (70 atoms): 2,013 to 2,443 s each on 16 vCPUs (AMD EPYC, Intel Xeon)."]}